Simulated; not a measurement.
{"formula": "Ta6Cr5Ru", "space_group": "Immm", "property": "plasma frequency and Fermi velocity", "method": {"name": "r²SCAN", "program": "The DFT code and BoltzTraP2 26.3.1", "known_error": "In our tests on 28 metals, its plasma frequencies missed the measured ones by 13% in the median and were mostly too high, most of all in the magnets Fe and FeSn, at 1.7 and 2.6 times the measured."}, "notes": ["BoltzTraP2 interpolated the bands from 4063 irreducible k-points. The sums over the Fermi surface are at 300 K, without spin–orbit coupling. The plasma frequency is Drude's, unscreened. All electrons are taken to have one mean free path λ, which isn't calculated. Correlations that make electrons heavier are left out.", "These are the figures of the magnetic order that is given, and can change much with that order.", "The remaining notes are on the crystal's structure and ground state.", "r²SCAN puts the magnetic metals Cr, Fe and Co too low in energy beside many of their compounds, so one that has been made can seem unstable, most of all where that element is among its competing phases.", "r²SCAN can give a metal moments that are too large, or that the real one lacks, and can choose the wrong order."], "structure": {"cell": {"a": 4.396, "b": 6.213, "c": 13.135}, "sites": [["Ta", "4g", 0, 0.2459, 0], ["Ta", "8l", 0, 0.2521, 0.3318], ["Cr", "2b", 0, 0.5, 0.5], ["Cr", "4i", 0, 0, 0.1661], ["Cr", "4j", 0.5, 0, 0.3323], ["Ru", "2c", 0.5, 0.5, 0]], "relaxed_in": "r²SCAN", "starting_structure": "a guess, made by putting other elements into a known structure and scaling its cell"}, "values": {"plasma_frequency_eV": 5.02, "rms_fermi_velocity_1e5_m_per_s": 4.72, "resistivity_times_mean_free_path_1e-16_ohm_m2": 10.2, "lowest_plasma_frequency_eV": 4.76, "highest_plasma_frequency_eV": 5.48, "resistivity_times_mean_free_path_along_best_axis_1e-16_ohm_m2": 8.67, "resistivity_times_mean_free_path_along_worst_axis_1e-16_ohm_m2": 11.2, "spin_polarisation_of_current_percent": -27}, "ground_state": {"method": "r²SCAN", "program": "dft", "energy_above_hull_meV_per_atom": 63, "magnetic_order": "ferromagnetic"}, "notes_on_the_results": {"notes": ["The plasma frequency is 5.48 eV along b, 4.80 along a and 4.76 along c, with a root mean square of 5.02.", "The resistivity times λ is 8.67 × 10⁻¹⁶ Ω m² along b, 11.2 along c and 11.2 along a, with a harmonic mean of 10.2.", "The mean plasma frequency is 3.03 eV for the majority spin and 4.01 eV for the minority spin, which add in squares. In these sums the two spins have 0.13 and 0.52 states per eV and atom, with root-mean-square velocities of 6.42 and 4.20 × 10⁵ m/s. With one relaxation time, the current's spin polarisation is 27%, in favour of the minority spin."]}, "run_times": {"this_property": ["r²SCAN single point with band energies, 18 runs (12 atoms, 576 k-points, spin-polarised): from 33 s (bands at 77 k-points) to 62 s (bands at 508 k-points) on 16 vCPUs, summing to 15 min.", "BoltzTraP2, band interpolation and Boltzmann transport, 4 runs (12 atoms): from 9 s (20 bands, 77 irreducible k-points) to 21 s (22 bands, 1,331 irreducible k-points) on 4 vCPUs (AMD EPYC), summing to 52 s.", "BoltzTraP2, band interpolation and Boltzmann transport (12 atoms, 22 bands, 4,063 irreducible k-points): 63 s on 32 vCPUs (Intel Xeon).", "Together these used 4.7 vCPU-hours."]}}